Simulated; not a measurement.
{"material": "amorphous Zn₀.₈Ta₀.₂O₁.₃ on Si", "family": "amorphous insulators on silicon, germanium and other cubic channels", "design": {"channel": "Si", "host": "Zn", "guest": "Ta", "share": 0.2, "nitrogen": 0}, "what": "one periodic stack of amorphous Zn₀.₈Ta₀.₂O₁.₃ and Si(001), with two interfaces", "formula": "Ta12Zn48O94Si88", "method": "A stack is periodic, with two abrupt interfaces on Si(001), and has no native oxide, interlayer, hydrogen or fixed charge. The insulator has just enough extra anions to take the electrons of the faces' cut bonds. The insulator was melted and quenched between the faces by the learned potential PET-MAD, with every mass set to 25 u, under restraints that keep the channel whole, its back bonds free of anions, the anions apart and the film unpolarised. Then r²SCAN relaxed it for up to about eight steps at one k-point, with the channel's inner planes held, and lined up the two sides by the potentials at their atoms. The insulator's edges are medians over 6 cells of the glass alone, which PET-MAD quenched and r²SCAN relaxed. They are from PBE0 with 1/ε∞ of exact exchange, in one snapshot of PET-MAD's zero-point and 300 K vibrations. The channel's edges are HSE06's at r²SCAN's lattice, with the valence edge raised as spin–orbit coupling raises r²SCAN's. The code is our DFT code, but for the channel's lattice and spin–orbit shift and the glass's ε∞, which are VASP's.", "check_against_measurements": {"summary": "This method failed its check, against internal photoemission from one group on 12 channels and photoemission from seven groups on silicon. Between channels, a change in the insulator's conduction edge over the channel's valence edge was 0.68 eV off (root mean square), where 0.5 was allowed and predicting no change gives 0.70. A change of insulator was 0.69 eV off for electrons, against 0.64, and 0.87 for holes, against 0.92. Without silica, both were about twice as far off as predicting no change. Against internal photoemission, the conduction edges of insulators other than silica lay 0.5 eV too low on silicon, on average, and 0.5 eV too high on germanium. Barriers for holes were 0.7 eV too high on average, and Al₂O₃'s and HfO₂'s on silicon 0.9 to 2.3 eV too high. Nine of the alloy channels weren't compared, SiGe among them. The channel's gap, which the barrier for electrons subtracts, is unchecked, as are the density, the permittivity and the bonds.", "properties": {}}, "caveats": ["The potential feels no long-range field, and it sets where the ions near the interface end up, and so the interface's dipole. Melting eight pairs again in r²SCAN moved their mean barriers by up to 0.7 eV, and the standard errors leave that out.", "A stack has a gap if r²SCAN gives it over 0.3 eV at its one k-point. The others are averaged in, and the mean is unsound if they are the majority.", "By our own rule, a cell is partly crystallised if its cations' strongest Bragg peak is over half a perfect crystal's. Glassy ones have 0.15 to 0.4 of it, and some lie between.", "The hybrid's gaps of these glasses can miss those of real films by about 2 eV either way. Silica's is 9.9 eV against a measured 8.9 (Afanas'ev and Stesmans, 2000)."], "this_stack": {"electron_barrier_ev": 0.106, "hole_barrier_ev": 3.042, "r2scan_gap_at_one_k_point_ev": 0.739}, "mean_of_all_stacks": {"electron_barrier_ev": 0.044, "hole_barrier_ev": 3.104, "percent_with_a_gap": 80.0}, "partly_crystallised": false, "strongest_bragg_peak_of_the_cations": 0.249, "mean_atom_of_the_channel_faces": {"bonds_to_insulator_anions": 2.0, "bonds_to_insulator_cations": 0.0, "bonds_along_the_face": 0.0, "share_with_under_four_bonds": 0.0}, "largest_force_left_ev_angstrom": 0.035, "quench_ps": 15.0, "structure_from_learned_potential": {"lattice_angstrom": [[10.88, 0.0, 0.0], [0.0, 10.88, 0.0], [0.0, 0.0, 32.494]], "sites_fractional": [["Si", 0.9904, 0.9809, 0.4186], ["Si", 0.2791, 0.2676, 0.4192], ["Si", 0.0109, 0.5155, 0.4182], ["Si", 0.2173, 0.7249, 0.4208], ["Si", 0.506, 0.0172, 0.4145], ["Si", 0.732, 0.2145, 0.4161], ["Si", 0.4916, 0.4739, 0.4168], ["Si", 0.7737, 0.7808, 0.4243], ["Si", 0.1246, 0.3713, 0.3796], ["Si", 0.373, 0.1284, 0.3732], ["Si", 0.122, 0.8673, 0.376], ["Si", 0.3738, 0.6227, 0.3805], ["Si", 0.631, 0.368, 0.376], ["Si", 0.8784, 0.1158, 0.3757], ["Si", 0.626, 0.8728, 0.3786], ["Si", 0.8701, 0.6304, 0.3796], ["Si", 0.0005, 0.249, 0.336], ["Si", 0.2469, 0.9969, 0.3349], ["Si", 0.9959, 0.7467, 0.3345], ["Si", 0.2493, 0.4992, 0.3364], ["Si", 0.5017, 0.2512, 0.3331], ["Si", 0.7479, 0.9961, 0.3345], ["Si", 0.4983, 0.7477, 0.337], ["Si", 0.7514, 0.5014, 0.3361], ["Si", 0.125, 0.125, 0.293], ["Si", 0.375, 0.375, 0.293], ["Si", 0.125, 0.625, 0.293], ["Si", 0.375, 0.875, 0.293], ["Si", 0.625, 0.125, 0.293], ["Si", 0.875, 0.375, 0.293], ["Si", 0.625, 0.625, 0.293], ["Si", 0.875, 0.875, 0.293], ["Si", 0.0, 0.0, 0.2511], ["Si", 0.25, 0.25, 0.2511], ["Si", 0.0, 0.5, 0.2511], ["Si", 0.25, 0.75, 0.2511], ["Si", 0.5, 0.0, 0.2511], ["Si", 0.75, 0.25, 0.2511], ["Si", 0.5, 0.5, 0.2511], ["Si", 0.75, 0.75, 0.2511], ["Si", 0.125, 0.375, 0.2093], ["Si", 0.375, 0.125, 0.2093], ["Si", 0.125, 0.875, 0.2093], ["Si", 0.375, 0.625, 0.2093], ["Si", 0.625, 0.375, 0.2093], ["Si", 0.875, 0.125, 0.2093], ["Si", 0.625, 0.875, 0.2093], ["Si", 0.875, 0.625, 0.2093], ["Si", 0.0, 0.25, 0.1674], ["Si", 0.25, 0.0, 0.1674], ["Si", 0.0, 0.75, 0.1674], ["Si", 0.25, 0.5, 0.1674], ["Si", 0.5, 0.25, 0.1674], ["Si", 0.75, 0.0, 0.1674], ["Si", 0.5, 0.75, 0.1674], ["Si", 0.75, 0.5, 0.1674], ["Si", 0.125, 0.125, 0.1256], ["Si", 0.375, 0.375, 0.1256], ["Si", 0.125, 0.625, 0.1256], ["Si", 0.375, 0.875, 0.1256], ["Si", 0.625, 0.125, 0.1256], ["Si", 0.875, 0.375, 0.1256], ["Si", 0.625, 0.625, 0.1256], ["Si", 0.875, 0.875, 0.1256], ["Si", 0.9987, 0.9987, 0.081], ["Si", 0.2479, 0.2546, 0.0831], ["Si", 0.001, 0.497, 0.0822], ["Si", 0.2538, 0.7492, 0.083], ["Si", 0.4972, 0.9998, 0.0833], ["Si", 0.7589, 0.2433, 0.0841], ["Si", 0.5001, 0.4977, 0.0837], ["Si", 0.7536, 0.7489, 0.0825], ["Si", 0.121, 0.3701, 0.0378], ["Si", 0.3742, 0.1314, 0.0419], ["Si", 0.1305, 0.8727, 0.0402], ["Si", 0.3767, 0.6217, 0.0404], ["Si", 0.6377, 0.3741, 0.0459], ["Si", 0.8718, 0.1216, 0.0362], ["Si", 0.6225, 0.873, 0.042], ["Si", 0.8771, 0.6195, 0.0393], ["Si", 0.0132, 0.2301, 0.9922], ["Si", 0.2288, 0.0298, 0.0006], ["Si", 0.0205, 0.7281, 0.9994], ["Si", 0.2277, 0.5205, 0.999], ["Si", 0.5282, 0.2393, 0.0056], ["Si", 0.7155, 0.0149, 0.9968], ["Si", 0.5311, 0.7194, 0.0006], ["Si", 0.7353, 0.5054, 0.9974], ["O", 0.8931, 0.6594, 0.7223], ["Zn", 0.8479, 0.9075, 0.6701], ["Zn", 0.62, 0.9612, 0.613], ["O", 0.0793, 0.5075, 0.8934], ["Ta", 0.221, 0.6083, 0.9042], ["O", 0.6798, 0.9432, 0.5106], ["O", 0.4913, 0.9692, 0.7344], ["Zn", 0.4219, 0.293, 0.724], ["O", 0.3739, 0.1563, 0.7629], ["Zn", 0.0093, 0.0565, 0.8004], ["O", 0.3603, 0.2031, 0.6775], ["Ta", 0.0037, 0.5772, 0.8378], ["Zn", 0.4037, 0.7983, 0.6062], ["Zn", 0.7337, 0.6638, 0.6999], ["Zn", 0.3005, 0.737, 0.5162], ["Zn", 0.2584, 0.9827, 0.4663], ["Zn", 0.4863, 0.5914, 0.6762], ["O", 0.2617, 0.2132, 0.4665], ["O", 0.228, 0.978, 0.7034], ["Ta", 0.4417, 1.0, 0.7892], ["O", 0.2354, 0.2274, 0.9207], ["O", 0.5671, 0.8286, 0.576], ["Zn", 0.6166, 0.0119, 0.9059], ["O", 0.1285, 0.6978, 0.8566], ["O", 0.0239, 0.8252, 0.5679], ["Zn", 0.0846, 0.8886, 0.9204], ["Ta", 0.3141, 0.0872, 0.8957], ["O", 0.6754, 0.3113, 0.8007], ["O", 0.4669, 0.922, 0.6449], ["Ta", 0.2569, 0.2548, 0.8069], ["O", 0.267, 0.3674, 0.7601], ["Zn", 0.2157, 0.4093, 0.5521], ["O", 0.8194, 0.283, 0.5498], ["O", 0.8074, 0.3369, 0.6884], ["O", 0.7309, 0.9562, 0.951], ["O", 0.8839, 0.8823, 0.4348], ["Zn", 0.2277, 0.2272, 0.6394], ["Zn", 0.6645, 0.1043, 0.4914], ["O", 0.582, 0.3594, 0.7173], ["O", 0.0994, 0.1935, 0.6812], ["Zn", 0.9829, 0.3216, 0.6806], ["O", 0.2866, 0.0008, 0.9554], ["Zn", 0.1697, 0.8612, 0.8336], ["O", 0.7534, 0.6987, 0.8864], ["O", 0.4265, 0.3454, 0.8229], ["Zn", 0.4698, 0.5243, 0.8316], ["Ta", 0.5668, 0.2652, 0.8476], ["O", 0.6209, 0.132, 0.9863], ["Zn", 0.9406, 0.4035, 0.5754], ["Zn", 0.3759, 0.8543, 0.9361], ["Zn", 0.6687, 0.3905, 0.6564], ["Zn", 0.1878, 0.8685, 0.7462], ["O", 0.9538, 0.2848, 0.6178], ["O", 0.6356, 0.6154, 0.9931], ["O", 0.9936, 0.0748, 0.5524], ["O", 0.9759, 0.5609, 0.5576], ["O", 0.3275, 0.1106, 0.8356], ["O", 0.0833, 0.5307, 0.7894], ["O", 0.122, 0.65, 0.6382], ["Zn", 0.5009, 0.7129, 0.7741], ["O", 0.3027, 0.8951, 0.7934], ["O", 0.363, 0.5974, 0.7806], ["O", 0.2178, 0.0342, 0.523], ["Zn", 0.428, 0.4451, 0.5992], ["O", 0.9773, 0.2763, 0.9469], ["O", 0.5524, 0.2028, 0.5194], ["O", 0.3547, 0.5682, 0.8745], ["O", 0.7318, 0.6801, 0.5533], ["Zn", 0.8947, 0.7179, 0.5597], ["Zn", 0.6635, 0.3066, 0.9319], ["O", 0.9891, 0.8794, 0.7], ["Zn", 0.3676, 0.3416, 0.9305], ["Zn", 0.3862, 0.0306, 0.6822], ["O", 0.2264, 0.7654, 0.927], ["O", 0.4549, 0.2157, 0.8922], ["Zn", 0.0438, 0.7108, 0.6859], ["O", 0.5586, 0.5123, 0.4584], ["Ta", 0.7292, 0.2928, 0.7417], ["O", 0.7138, 0.7354, 0.4674], ["O", 0.8834, 0.4549, 0.8538], ["O", 0.7136, 0.1006, 0.5938], ["O", 0.6972, 0.1778, 0.8908], ["O", 0.2513, 0.3861, 0.6111], ["O", 0.609, 0.632, 0.8183], ["Zn", 0.4024, 0.2552, 0.5012], ["O", 0.2764, 0.4908, 0.9506], ["Zn", 0.0811, 0.0141, 0.6699], ["O", 0.4476, 0.623, 0.6163], ["O", 0.118, 0.6148, 0.4347], ["O", 0.0721, 0.3318, 0.524], ["O", 0.7016, 0.8391, 0.655], ["O", 0.542, 0.8568, 0.808], ["Zn", 0.9561, 0.5042, 0.7422], ["O", 0.39, 0.4047, 0.5364], ["O", 0.8705, 0.1335, 0.8231], ["O", 0.9223, 0.0311, 0.634], ["O", 0.6686, 0.5712, 0.6548], ["Ta", 0.7076, 0.7764, 0.832], ["O", 0.2663, 0.8269, 0.5689], ["O", 0.4492, 0.9741, 0.8984], ["O", 0.3364, 0.5179, 0.6964], ["O", 0.6182, 0.1155, 0.4287], ["Zn", 0.888, 0.3277, 0.4962], ["O", 0.1515, 0.3105, 0.8468], ["Zn", 0.8274, 0.8282, 0.9203], ["O", 0.0763, 0.0438, 0.4541], ["O", 0.1891, 0.9749, 0.8793], ["O", 0.4754, 0.7072, 0.51], ["Zn", 0.7307, 0.0383, 0.7943], ["O", 0.8807, 0.3622, 0.7639], ["O", 0.3849, 0.3715, 0.4297], ["Zn", 0.563, 0.8612, 0.6944], ["Zn", 0.6322, 0.677, 0.6087], ["Ta", 0.6308, 0.7853, 0.5193], ["Ta", 0.1417, 0.96, 0.5681], ["Zn", 0.8428, 0.074, 0.88], ["Zn", 0.9228, 0.801, 0.7611], ["Zn", 0.8572, 0.3113, 0.8218], ["O", 0.506, 0.3258, 0.9651], ["Zn", 0.1314, 0.6665, 0.5817], ["Zn", 0.6342, 0.2579, 0.5668], ["O", 0.7864, 0.2271, 0.4628], ["O", 0.5761, 0.3583, 0.609], ["Zn", 0.4668, 0.5284, 0.506], ["Zn", 0.1039, 0.1684, 0.5007], ["O", 0.8864, 0.688, 0.8189], ["O", 0.9542, 0.4659, 0.4623], ["O", 0.5699, 0.101, 0.818], ["O", 0.7367, 0.126, 0.7408], ["O", 0.2064, 0.591, 0.5323], ["O", 0.7711, 0.8653, 0.7835], ["Zn", 0.2111, 0.1492, 0.7256], ["O", 0.5621, 0.6981, 0.7185], ["O", 0.9709, 0.7889, 0.9574], ["O", 0.9415, 0.9431, 0.8935], ["O", 0.243, 0.7986, 0.4638], ["O", 0.1189, 0.6185, 0.986], ["Zn", 0.7491, 0.5246, 0.8924], ["O", 0.0533, 0.8934, 0.7879], ["O", 0.6166, 0.4101, 0.8774], ["O", 0.169, 0.6965, 0.731], ["O", 0.0884, 0.4633, 0.7034], ["Zn", 0.0624, 0.5294, 0.5044], ["Ta", 0.2396, 0.5416, 0.7453], ["Zn", 0.0854, 0.3222, 0.9035], ["O", 0.7082, 0.9232, 0.863], ["Zn", 0.1963, 0.4992, 0.6548], ["O", 0.184, 0.0473, 0.6144], ["O", 0.4994, 0.7607, 0.9552], ["O", 0.1114, 0.1161, 0.9898], ["Ta", 0.8849, 0.1423, 0.5923], ["O", 0.7583, 0.4495, 0.9513], ["O", 0.4303, 0.9794, 0.4546], ["O", 0.1306, 0.1639, 0.7792]]}, "structure_after_r2scan": {"lattice_angstrom": [[10.88, 0.0, 0.0], [0.0, 10.88, 0.0], [0.0, 0.0, 32.494]], "sites_fractional": [["Si", 0.9881, 0.9855, 0.4192], ["Si", 0.2767, 0.2753, 0.4189], ["Si", 0.0098, 0.5231, 0.4175], ["Si", 0.2153, 0.7317, 0.421], ["Si", 0.5013, 0.021, 0.4148], ["Si", 0.7258, 0.2188, 0.4135], ["Si", 0.4932, 0.4767, 0.4166], ["Si", 0.7712, 0.7877, 0.4253], ["Si", 0.1225, 0.3767, 0.3796], ["Si", 0.3684, 0.1315, 0.3736], ["Si", 0.1193, 0.8713, 0.3762], ["Si", 0.3729, 0.6266, 0.3817], ["Si", 0.6277, 0.3718, 0.3743], ["Si", 0.8763, 0.1185, 0.3758], ["Si", 0.6235, 0.8763, 0.3796], ["Si", 0.8666, 0.6359, 0.3802], ["Si", 0.0006, 0.2499, 0.3359], ["Si", 0.2462, 0.9975, 0.3347], ["Si", 0.9955, 0.7478, 0.3345], ["Si", 0.2508, 0.5017, 0.3365], ["Si", 0.5001, 0.2506, 0.3327], ["Si", 0.7474, 0.9964, 0.3346], ["Si", 0.499, 0.7488, 0.3372], ["Si", 0.7525, 0.5034, 0.3356], ["Si", 0.125, 0.125, 0.293], ["Si", 0.375, 0.375, 0.293], ["Si", 0.125, 0.625, 0.293], ["Si", 0.375, 0.875, 0.293], ["Si", 0.625, 0.125, 0.293], ["Si", 0.875, 0.375, 0.293], ["Si", 0.625, 0.625, 0.293], ["Si", 0.875, 0.875, 0.293], ["Si", 0.0, 0.0, 0.2511], ["Si", 0.25, 0.25, 0.2511], ["Si", 0.0, 0.5, 0.2511], ["Si", 0.25, 0.75, 0.2511], ["Si", 0.5, 0.0, 0.2511], ["Si", 0.75, 0.25, 0.2511], ["Si", 0.5, 0.5, 0.2511], ["Si", 0.75, 0.75, 0.2511], ["Si", 0.125, 0.375, 0.2093], ["Si", 0.375, 0.125, 0.2093], ["Si", 0.125, 0.875, 0.2093], ["Si", 0.375, 0.625, 0.2093], ["Si", 0.625, 0.375, 0.2093], ["Si", 0.875, 0.125, 0.2093], ["Si", 0.625, 0.875, 0.2093], ["Si", 0.875, 0.625, 0.2093], ["Si", 0.0, 0.25, 0.1674], ["Si", 0.25, 0.0, 0.1674], ["Si", 0.0, 0.75, 0.1674], ["Si", 0.25, 0.5, 0.1674], ["Si", 0.5, 0.25, 0.1674], ["Si", 0.75, 0.0, 0.1674], ["Si", 0.5, 0.75, 0.1674], ["Si", 0.75, 0.5, 0.1674], ["Si", 0.125, 0.125, 0.1256], ["Si", 0.375, 0.375, 0.1256], ["Si", 0.125, 0.625, 0.1256], ["Si", 0.375, 0.875, 0.1256], ["Si", 0.625, 0.125, 0.1256], ["Si", 0.875, 0.375, 0.1256], ["Si", 0.625, 0.625, 0.1256], ["Si", 0.875, 0.875, 0.1256], ["Si", 0.9968, 0.0011, 0.0823], ["Si", 0.2492, 0.2531, 0.0827], ["Si", 0.0009, 0.4987, 0.0824], ["Si", 0.254, 0.7488, 0.0836], ["Si", 0.4973, 0.9998, 0.0834], ["Si", 0.7564, 0.2455, 0.0847], ["Si", 0.4992, 0.4994, 0.0838], ["Si", 0.7543, 0.7479, 0.0834], ["Si", 0.124, 0.3749, 0.0385], ["Si", 0.3739, 0.1281, 0.0405], ["Si", 0.1273, 0.8731, 0.0429], ["Si", 0.3788, 0.6255, 0.04], ["Si", 0.6354, 0.3756, 0.0462], ["Si", 0.8719, 0.1263, 0.0378], ["Si", 0.6259, 0.8733, 0.0435], ["Si", 0.8769, 0.6216, 0.0394], ["Si", 0.0121, 0.2382, 0.995], ["Si", 0.2186, 0.0278, 0.0025], ["Si", 0.0223, 0.7321, 0.0008], ["Si", 0.2295, 0.5254, 0.9994], ["Si", 0.53, 0.2372, 0.006], ["Si", 0.7213, 0.0152, 0.9995], ["Si", 0.5339, 0.7255, 0.0011], ["Si", 0.7334, 0.5088, 0.9986], ["O", 0.8976, 0.6662, 0.7255], ["Zn", 0.8469, 0.9102, 0.6596], ["Zn", 0.6062, 0.9888, 0.6073], ["O", 0.0911, 0.5066, 0.8906], ["Ta", 0.2324, 0.6101, 0.9019], ["O", 0.6943, 0.9634, 0.5076], ["O", 0.4963, 0.976, 0.7323], ["Zn", 0.4307, 0.3002, 0.7234], ["O", 0.3838, 0.1646, 0.7622], ["Zn", 0.0206, 0.0673, 0.8014], ["O", 0.3534, 0.2133, 0.6792], ["Ta", 0.0109, 0.5803, 0.8376], ["Zn", 0.4034, 0.8194, 0.6023], ["Zn", 0.7373, 0.659, 0.7063], ["Zn", 0.2983, 0.7502, 0.5162], ["Zn", 0.2552, 0.9951, 0.4658], ["Zn", 0.4929, 0.6062, 0.6761], ["O", 0.2559, 0.2241, 0.4666], ["O", 0.221, 0.9936, 0.7037], ["Ta", 0.4503, 0.0052, 0.788], ["O", 0.2417, 0.2242, 0.9285], ["O", 0.5343, 0.8851, 0.5653], ["Zn", 0.6187, 0.0103, 0.9116], ["O", 0.1389, 0.6988, 0.8543], ["O", 0.0128, 0.8448, 0.5684], ["Zn", 0.0945, 0.9066, 0.9235], ["Ta", 0.3124, 0.1018, 0.8936], ["O", 0.6833, 0.3205, 0.8], ["O", 0.4644, 0.9384, 0.6441], ["Ta", 0.2754, 0.2597, 0.806], ["O", 0.2749, 0.3778, 0.7594], ["Zn", 0.2256, 0.4268, 0.5516], ["O", 0.8152, 0.3046, 0.5463], ["O", 0.8117, 0.3572, 0.6887], ["O", 0.7406, 0.9571, 0.9536], ["O", 0.8841, 0.8856, 0.4364], ["Zn", 0.2299, 0.2394, 0.6374], ["Zn", 0.6559, 0.1207, 0.4902], ["O", 0.5871, 0.372, 0.7173], ["O", 0.0969, 0.207, 0.6787], ["Zn", 0.9825, 0.335, 0.6772], ["O", 0.2471, 0.9864, 0.9549], ["Zn", 0.1772, 0.8646, 0.8328], ["O", 0.7652, 0.6988, 0.8874], ["O", 0.4407, 0.354, 0.819], ["Zn", 0.4746, 0.5312, 0.828], ["Ta", 0.5755, 0.2689, 0.8478], ["O", 0.6234, 0.1287, 0.9881], ["Zn", 0.9499, 0.4161, 0.5691], ["Zn", 0.3705, 0.8651, 0.9414], ["Zn", 0.6759, 0.4027, 0.6549], ["Zn", 0.1938, 0.878, 0.7455], ["O", 0.9473, 0.3061, 0.6154], ["O", 0.6327, 0.6168, 0.9912], ["O", 0.9913, 0.0961, 0.551], ["O", 0.9642, 0.5816, 0.5536], ["O", 0.3451, 0.1102, 0.833], ["O", 0.089, 0.5315, 0.7894], ["O", 0.114, 0.6564, 0.637], ["Zn", 0.504, 0.7279, 0.774], ["O", 0.3115, 0.8982, 0.7918], ["O", 0.369, 0.6082, 0.7786], ["O", 0.2147, 0.0456, 0.5231], ["Zn", 0.4345, 0.4707, 0.5975], ["O", 0.9824, 0.2817, 0.9487], ["O", 0.5455, 0.2197, 0.5184], ["O", 0.369, 0.5705, 0.8736], ["O", 0.7162, 0.7205, 0.558], ["Zn", 0.8855, 0.7367, 0.5559], ["Zn", 0.6704, 0.3079, 0.9327], ["O", 0.9823, 0.8874, 0.6928], ["Zn", 0.3714, 0.3477, 0.9318], ["Zn", 0.3828, 0.0391, 0.6837], ["O", 0.2339, 0.7651, 0.9241], ["O", 0.4469, 0.237, 0.888], ["Zn", 0.0444, 0.7214, 0.6854], ["O", 0.5677, 0.5102, 0.4576], ["Ta", 0.7337, 0.303, 0.7414], ["O", 0.7098, 0.7459, 0.4689], ["O", 0.892, 0.4576, 0.8537], ["O", 0.707, 0.126, 0.5923], ["O", 0.6937, 0.1754, 0.8919], ["O", 0.2611, 0.4005, 0.6111], ["O", 0.6137, 0.6427, 0.8181], ["Zn", 0.4028, 0.2825, 0.4967], ["O", 0.2786, 0.4954, 0.9507], ["Zn", 0.076, 0.0277, 0.6681], ["O", 0.4617, 0.6491, 0.6159], ["O", 0.1171, 0.62, 0.4361], ["O", 0.0818, 0.3513, 0.5265], ["O", 0.6947, 0.8554, 0.6441], ["O", 0.5492, 0.8676, 0.8084], ["Zn", 0.9648, 0.5082, 0.7419], ["O", 0.3991, 0.428, 0.5362], ["O", 0.877, 0.1384, 0.8236], ["O", 0.9158, 0.0536, 0.6315], ["O", 0.6732, 0.5829, 0.6581], ["Ta", 0.7164, 0.7803, 0.8341], ["O", 0.2549, 0.8376, 0.5695], ["O", 0.4451, 0.001, 0.9087], ["O", 0.3411, 0.5361, 0.6945], ["O", 0.6121, 0.1224, 0.4275], ["Zn", 0.8586, 0.3565, 0.4916], ["O", 0.1837, 0.2938, 0.8526], ["Zn", 0.8375, 0.831, 0.9219], ["O", 0.0729, 0.0518, 0.4546], ["O", 0.1929, 0.9868, 0.8756], ["O", 0.4719, 0.722, 0.5084], ["Zn", 0.7391, 0.0481, 0.792], ["O", 0.8884, 0.366, 0.7631], ["O", 0.3871, 0.3743, 0.4324], ["Zn", 0.5682, 0.8725, 0.6896], ["Zn", 0.6435, 0.6958, 0.6128], ["Ta", 0.6218, 0.8155, 0.5187], ["Ta", 0.1351, 0.9759, 0.5674], ["Zn", 0.8409, 0.0706, 0.8793], ["Zn", 0.9292, 0.8044, 0.7641], ["Zn", 0.8633, 0.3165, 0.8211], ["O", 0.5119, 0.3208, 0.9645], ["Zn", 0.1211, 0.6855, 0.5806], ["Zn", 0.6287, 0.2806, 0.5643], ["O", 0.776, 0.2396, 0.4604], ["O", 0.5791, 0.379, 0.6086], ["Zn", 0.4774, 0.5481, 0.504], ["Zn", 0.0999, 0.1847, 0.5005], ["O", 0.8924, 0.6942, 0.8196], ["O", 0.9517, 0.4762, 0.4621], ["O", 0.5816, 0.1078, 0.8167], ["O", 0.7414, 0.1365, 0.7391], ["O", 0.2031, 0.6055, 0.5333], ["O", 0.7808, 0.8755, 0.7871], ["Zn", 0.2073, 0.1693, 0.7239], ["O", 0.5702, 0.7155, 0.7187], ["O", 0.9785, 0.7961, 0.9585], ["O", 0.9486, 0.9475, 0.8941], ["O", 0.2391, 0.8085, 0.4636], ["O", 0.1217, 0.6241, 0.9872], ["Zn", 0.7606, 0.5253, 0.8945], ["O", 0.0596, 0.9033, 0.7871], ["O", 0.6334, 0.4082, 0.8775], ["O", 0.168, 0.7053, 0.7315], ["O", 0.0969, 0.4718, 0.7029], ["Zn", 0.0642, 0.5429, 0.5029], ["Ta", 0.245, 0.55, 0.7435], ["Zn", 0.0969, 0.3243, 0.9068], ["O", 0.7048, 0.9208, 0.8675], ["Zn", 0.1988, 0.5122, 0.653], ["O", 0.1807, 0.0629, 0.6138], ["O", 0.5042, 0.7793, 0.9566], ["O", 0.1058, 0.1211, 0.9951], ["Ta", 0.8787, 0.1644, 0.5895], ["O", 0.7624, 0.4505, 0.9529], ["O", 0.4308, 0.9869, 0.4569], ["O", 0.1396, 0.1773, 0.7794]]}, "definitions": "The barrier for holes is the channel's valence edge less the insulator's, and that for electrons is the insulator's conduction edge less the channel's. By our own rule, the glass's valence edge passes over one filled level for every 20 anions, which in oxides usually puts it 0.2 to 0.7 eV under the highest, and with nitrogen can put it further. Its conduction edge passes over up to as many empty levels that are spread over fewer than ten atoms.", "run_times": ["r²SCAN and HSE06 on the channel's crystal in our DFT code (8 atoms): 26 s on 16 vCPUs (Intel Xeon).", "melt, quench and vibrations of the glass with PET-MAD, 6 runs (115 atoms): 2,824 to 3,117 s each on 4 vCPUs (AMD EPYC).", "r²SCAN relaxation of the glass in our DFT code, 6 runs (115 atoms): 147 to 1,244 s each on 16 vCPUs (AMD EPYC, Intel Xeon).", "levels of the glass in our DFT code, once with HSE06 and twice with dielectric-dependent PBE0, 6 runs (115 atoms): 307 to 850 s each on 16 vCPUs (AMD EPYC, Intel Xeon).", "melt and quench of the insulator on the channel with PET-MAD, 10 runs (242 atoms): 612 to 1,762 s each on 16 vCPUs (AMD EPYC, Intel Xeon).", "r²SCAN relaxation of the stack in our DFT code, 10 runs (242 atoms): 184 to 852 s each on 16 vCPUs (AMD EPYC, Intel Xeon)."]}